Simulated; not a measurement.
{"material": "amorphous SiO₂/largely crystalline HfO₂ with an oxide layer of 50% Cs and 50% Gd", "family": "dipole layers between amorphous silica and largely crystalline hafnia", "design": {"dopant": "Gd", "codopant": "Cs", "share": 50}, "added_cations_1e14_per_cm2": {"Cs": 3.63, "Gd": 3.63}, "method": "Learned potentials made this structure. NEP89 quenched the two films, and PET-MAD relaxed them, and then, with every mass set to 25 u, melted the middle of the stack at 5000 K, held it at 3200 K for 4.5 ps, cooled it to 1400 K in 9 ps and then to 100 K, and relaxed it. r²SCAN in VASP at 420 eV (PAW, Γ point, dipole correction) then relaxed it for up to 12 steps, towards 0.12 eV/Å. Atoms tagged 0 stayed where the potentials put them, and those tagged 2 moved as one body. A threshold shift is the vacuum step of a blank, which is the same stack with a layer of HfO₂, less this stack's. The learned potential is poor for open 4f shells, so it melted Y in place of Gd, and only the DFT relaxation tells the two apart. There Gd is trivalent, with its 4f electrons held in the core, so their levels are left out of the gap. Our DFT code has no PAW file of Eu, Gd or Yb with 4f in the core, so VASP calculated these cells. The undoped ones are our DFT code's.", "check_against_measurements": "This method missed its check: for six elements, differences between mean shifts were 0.32 V off, where 0.25 was allowed and predicting no change gives 0.44. That supports a large change's direction, and not its size. The other quantities are unchecked. No measured shift was compared for Cs. Measured with Gd alone, in other stacks: about −0.35 V from a cap of unknown dose, though +0.11 V without the gate's silicon overlayer (Caraveo-Frescas et al., Applied Physics Letters, 2012).", "limits": "There is no silicon channel, gate metal or fixed charge, and the layer was put at the interface by hand. The potentials have no explicit long-range electrostatics. PET-MAD's energies favour large dipoles more than r²SCAN's do, so it probably exaggerates differences between layers. The slab's free faces can set its gap. The melt's height is fixed by an assumed volume for each oxide, which the added thickness mostly repeats.", "note": "This is one small glass. Its step scatters from glass to glass by 0.6 to 1.2 V, depending on the layer, so only the mean of many is a prediction. A state's shares are of its weight inside VASP's PAW spheres, and another division would give other shares.", "zero_of_the_shifts": "The blank only adds HfO₂ to HfO₂, which should shift nothing, yet its vacuum step lies 0.26 ± 0.05 V from that of the stack with no layer, for an unknown cause. So the zero of these shifts is unsure by about that much, and those from the blank were mostly more negative than the measured ones.", "threshold_shift_of_all_cells_V": {"mean": -1.103, "standard_error": 0.09, "cells": 126, "mean_from_the_stack_with_no_layer": -0.842}, "r2SCAN": {"vacuum_step_hafnia_less_silica_eV": 0.016, "slab_gap_eV": 3.969, "highest_filled_state_shares": {"O": 0.89, "Si": 0.0, "Hf": 0.07, "Cs": 0.01, "Gd": 0.04}, "lowest_empty_state_shares": {"O": 0.31, "Si": 0.11, "Hf": 0.14, "Cs": 0.11, "Gd": 0.32}, "threshold_shift_V": -1.433, "largest_force_left_eV_per_angstrom": 0.254, "dopants": {"Cs": {"effective_coordination_number": 5.83, "oxygen_bond_angstrom": 3.009, "share_of_its_oxygens_on_Si": 0.43, "share_of_its_oxygens_on_Hf": 0.52}, "Gd": {"effective_coordination_number": 4.32, "oxygen_bond_angstrom": 2.209, "share_of_its_oxygens_on_Si": 0.43, "share_of_its_oxygens_on_Hf": 0.5}}, "Si_O_Si_bridges": 45, "oxygens_on_one_Si": 6, "O_O_bonds": 0}, "structure_from_the_learned_potentials": {"cell_angstrom": [10.5, 10.5, 30.0], "elements": "O O O O O O Si O O O O O Si Si O O Si O O Si O O Si Si O O O Si O Si Si O O O O O Si O O O Si O O Si Si Si O Si Si Si Si Si O O Si Si O O O O O Si O O Si O O O O O O O Hf O Hf Hf O Hf Hf Hf O Hf O O O O O O O Hf Hf O Hf Hf O O O O Hf O O O Hf O O O O Hf O O O O O Hf O O O Hf Hf Hf O Hf O O O Hf Hf O O O O O O O O O O Hf Hf O O O Hf O Cs O Cs O Gd O Gd Cs O O O Gd O Gd O Cs", "tags": "1101110100001111010000111111010101100110101000101111100111111001100000012111212122221221212121112122112121121112211121111222212211221222212111221111111111111111", "positions_angstrom": [[8.252, 2.834, 14.646], [3.788, 10.427, 12.902], [5.738, 10.232, 6.361], [6.059, 6.235, 14.015], [1.063, 4.856, 13.755], [4.403, 2.248, 10.382], [6.43, 6.566, 7.589], [0.388, 6.292, 11.727], [1.25, 0.537, 7.474], [0.655, 1.933, 5.354], [3.642, 8.702, 6.799], [6.142, 5.999, 9.111], [3.919, 3.566, 11.283], [4.831, 6.299, 10.036], [10.062, 1.362, 9.135], [5.632, 8.781, 13.168], [0.728, 7.141, 7.99], [2.188, 1.956, 9.503], [9.621, 7.134, 5.444], [8.644, 1.46, 8.328], [10.139, 5.967, 7.748], [3.02, 0.403, 5.681], [1.586, 3.298, 13.395], [10.108, 10.053, 12.096], [7.83, 7.572, 12.609], [9.004, 0.534, 11.493], [10.228, 8.78, 11.111], [10.348, 5.738, 13.135], [0.461, 9.756, 5.248], [6.213, 7.317, 12.8], [0.999, 1.764, 8.511], [4.952, 3.724, 12.473], [2.16, 6.698, 7.338], [1.13, 7.342, 9.525], [6.34, 0.516, 11.688], [4.944, 6.432, 6.875], [1.363, 0.512, 5.858], [7.7, 1.969, 9.646], [9.532, 9.505, 13.519], [7.773, 0.113, 8.102], [3.557, 1.087, 9.613], [8.379, 9.39, 5.932], [0.083, 2.57, 13.172], [7.14, 9.61, 6.989], [4.124, 10.233, 6.739], [3.674, 7.267, 7.51], [2.427, 3.343, 11.993], [10.28, 2.947, 6.339], [0.897, 7.668, 11.056], [8.735, 8.11, 13.864], [2.591, 9.907, 11.925], [7.655, 1.388, 11.177], [9.067, 4.731, 13.043], [0.056, 8.493, 7.395], [9.87, 8.713, 5.942], [5.472, 10.397, 12.995], [1.147, 0.112, 12.298], [2.206, 8.295, 11.85], [3.957, 4.943, 10.357], [7.936, 8.306, 15.217], [7.889, 2.685, 12.171], [9.252, 5.818, 6.391], [8.962, 2.128, 6.877], [5.415, 6.865, 11.448], [9.048, 3.093, 13.265], [9.746, 4.379, 5.748], [3.961, 7.389, 9.105], [6.796, 8.162, 7.652], [7.65, 5.815, 6.797], [4.055, 0.388, 8.232], [0.745, 3.134, 7.654], [3.156, 10.284, 10.471], [5.21, 6.855, 23.221], [0.096, 4.736, 19.095], [5.106, 0.823, 19.326], [8.807, 5.862, 19.223], [5.209, 2.971, 24.695], [7.031, 8.342, 20.616], [3.459, 4.267, 24.325], [1.717, 0.689, 19.247], [1.71, 2.972, 24.697], [6.961, 9.518, 24.322], [10.46, 0.489, 22.936], [6.959, 3.018, 22.74], [8.466, 0.665, 17.313], [5.212, 8.224, 24.692], [5.209, 0.164, 24.747], [5.185, 6.342, 17.286], [3.457, 3.017, 22.74], [1.688, 5.941, 19.582], [3.46, 9.518, 24.322], [8.742, 5.716, 17.232], [6.957, 4.268, 24.325], [10.47, 3.324, 20.662], [1.962, 0.901, 17.232], [1.726, 4.477, 21.009], [3.46, 0.49, 22.933], [5.24, 7.125, 20.953], [8.707, 6.854, 23.222], [10.463, 8.268, 22.736], [1.715, 9.653, 20.826], [8.766, 1.918, 21.085], [10.46, 9.515, 24.324], [1.752, 1.903, 21.017], [3.461, 5.74, 22.936], [7.278, 7.5, 18.818], [5.098, 1.881, 21.092], [1.709, 6.854, 23.22], [0.028, 10.029, 19.059], [8.733, 7.125, 21.064], [3.308, 4.754, 18.969], [8.71, 8.223, 24.693], [8.709, 0.164, 24.752], [6.948, 3.367, 20.607], [0.059, 7.256, 19.109], [3.294, 7.288, 19.118], [10.46, 3.015, 22.743], [8.868, 0.809, 19.239], [10.451, 8.612, 20.584], [3.421, 3.339, 20.645], [8.533, 9.683, 20.486], [5.211, 1.604, 23.222], [3.461, 8.267, 22.738], [1.709, 5.413, 24.748], [5.209, 5.414, 24.749], [5.044, 5.872, 19.213], [1.709, 1.604, 23.224], [8.711, 2.973, 24.697], [3.522, 2.149, 18.982], [5.134, 4.389, 20.792], [8.706, 5.414, 24.751], [6.958, 5.74, 22.935], [1.697, 7.175, 21.152], [6.963, 8.268, 22.737], [1.709, 8.222, 24.691], [6.962, 0.492, 22.934], [1.71, 0.163, 24.75], [3.478, 8.618, 20.587], [10.458, 4.268, 24.326], [3.453, 10.053, 19.119], [6.895, 4.874, 19.14], [8.726, 4.407, 20.756], [8.711, 1.605, 23.226], [10.457, 5.74, 22.937], [0.075, 9.191, 16.416], [5.944, 0.639, 14.313], [3.369, 5.686, 15.244], [10.485, 2.054, 19.097], [6.334, 4.01, 13.948], [5.469, 3.231, 15.718], [6.889, 1.476, 16.079], [3.888, 8.99, 16.44], [6.941, 1.857, 19.207], [5.163, 0.831, 17.266], [9.946, 6.987, 14.077], [3.551, 2.207, 16.619], [2.381, 2.828, 14.696], [7.139, 6.864, 16.647], [5.489, 9.646, 20.424], [10.416, 3.353, 16.571]]}, "structure_after_r2SCAN": {"cell_angstrom": [10.5, 10.5, 30.0], "elements": "O O O O O O Si O O O O O Si Si O O Si O O Si O O Si Si O O O Si O Si Si O O O O O Si O O O Si O O Si Si Si O Si Si Si Si Si O O Si Si O O O O O Si O O Si O O O O O O O Hf O Hf Hf O Hf Hf Hf O Hf O O O O O O O Hf Hf O Hf Hf O O O O Hf O O O Hf O O O O Hf O O O O O Hf O O O Hf Hf Hf O Hf O O O Hf Hf O O O O O O O O O O Hf Hf O O O Hf O Cs O Cs O Gd O Gd Cs O O O Gd O Gd O Cs", "tags": "1101110100001111010000111111010101100110101000101111100111111001100000012111212122221221212121112122112121121112211121111222212211221222212111221111111111111111", "positions_angstrom": [[8.328, 3.049, 14.542], [3.77, 10.651, 12.955], [5.738, 10.232, 6.361], [6.141, 6.554, 13.961], [1.132, 5.137, 13.584], [4.424, 2.39, 10.268], [6.43, 6.566, 7.589], [0.23, 6.66, 11.706], [1.25, 0.537, 7.474], [0.655, 1.933, 5.354], [3.642, 8.702, 6.799], [6.142, 5.999, 9.111], [3.964, 3.66, 11.245], [4.866, 6.372, 10.047], [10.061, 1.352, 9.128], [5.646, 9.033, 12.991], [0.728, 7.141, 7.99], [2.19, 1.929, 9.498], [9.621, 7.134, 5.444], [8.644, 1.46, 8.328], [10.139, 5.967, 7.748], [3.02, 0.403, 5.681], [1.635, 3.554, 13.308], [10.186, 10.3, 11.952], [7.902, 7.851, 12.523], [8.981, 0.746, 11.523], [10.327, 9.137, 10.834], [10.341, 5.995, 13.106], [0.461, 9.756, 5.248], [6.288, 7.586, 12.714], [0.999, 1.764, 8.511], [5.009, 3.784, 12.422], [2.16, 6.698, 7.338], [1.167, 7.402, 9.506], [6.312, 0.801, 11.679], [4.944, 6.432, 6.875], [1.363, 0.512, 5.858], [7.701, 2.063, 9.578], [9.761, 9.626, 13.363], [7.773, 0.113, 8.102], [3.612, 1.154, 9.592], [8.379, 9.39, 5.932], [0.144, 2.82, 13.085], [7.14, 9.61, 6.989], [4.124, 10.233, 6.739], [3.674, 7.267, 7.51], [2.462, 3.472, 11.903], [10.28, 2.947, 6.339], [0.887, 7.926, 10.978], [8.815, 8.371, 13.791], [2.631, 10.109, 11.924], [7.65, 1.603, 11.154], [9.09, 4.962, 12.989], [0.056, 8.493, 7.395], [9.87, 8.713, 5.942], [5.463, 10.65, 12.979], [1.208, 0.395, 12.152], [2.175, 8.508, 11.85], [3.977, 5.053, 10.371], [7.993, 8.746, 15.084], [7.956, 2.95, 12.046], [9.252, 5.818, 6.391], [8.962, 2.128, 6.877], [5.497, 7.006, 11.401], [9.108, 3.318, 13.164], [9.746, 4.379, 5.748], [3.961, 7.389, 9.105], [6.796, 8.162, 7.652], [7.65, 5.815, 6.797], [4.055, 0.388, 8.232], [0.745, 3.134, 7.654], [3.335, 10.369, 10.507], [5.335, 7.498, 23.101], [0.234, 5.315, 18.999], [5.227, 1.398, 19.261], [8.94, 6.438, 19.135], [5.334, 3.614, 24.575], [7.153, 8.909, 20.506], [3.585, 4.91, 24.205], [1.816, 1.248, 19.198], [1.835, 3.614, 24.577], [7.086, 10.161, 24.202], [10.585, 1.131, 22.816], [7.085, 3.66, 22.62], [8.598, 1.129, 17.277], [5.337, 8.866, 24.572], [5.335, 0.806, 24.627], [5.219, 6.795, 17.196], [3.583, 3.659, 22.62], [1.804, 6.522, 19.507], [3.585, 10.16, 24.202], [8.878, 6.22, 17.166], [7.083, 4.91, 24.204], [10.592, 3.918, 20.552], [2.045, 1.373, 17.191], [1.841, 5.08, 20.922], [3.585, 1.132, 22.813], [5.36, 7.727, 20.852], [8.833, 7.496, 23.102], [10.588, 8.91, 22.616], [1.821, 10.239, 20.734], [8.877, 2.528, 20.98], [10.585, 10.158, 24.204], [1.872, 2.516, 20.915], [3.586, 6.382, 22.815], [7.394, 8.056, 18.701], [5.228, 2.496, 20.986], [1.834, 7.496, 23.1], [0.135, 10.604, 18.996], [8.859, 7.719, 20.953], [3.398, 5.332, 18.888], [8.835, 8.865, 24.573], [8.834, 0.807, 24.632], [7.062, 3.959, 20.491], [0.183, 7.834, 19.012], [3.411, 7.871, 19.03], [10.586, 3.658, 22.622], [8.983, 1.375, 19.183], [10.565, 9.191, 20.485], [3.526, 3.932, 20.54], [8.638, 10.251, 20.383], [5.336, 2.247, 23.102], [3.586, 8.909, 22.618], [1.835, 6.056, 24.628], [5.334, 6.056, 24.629], [5.134, 6.439, 19.145], [1.835, 2.246, 23.104], [8.836, 3.615, 24.577], [3.638, 2.722, 18.891], [5.238, 4.981, 20.673], [8.831, 6.056, 24.631], [7.084, 6.382, 22.815], [1.824, 7.789, 21.042], [7.088, 8.911, 22.617], [1.834, 8.864, 24.571], [7.087, 1.134, 22.814], [1.836, 0.805, 24.63], [3.59, 9.198, 20.5], [10.584, 4.91, 24.206], [3.571, 10.657, 19.106], [7.002, 5.472, 19.056], [8.846, 4.992, 20.626], [8.837, 2.247, 23.105], [10.583, 6.382, 22.817], [0.093, 9.753, 16.354], [5.948, 0.841, 14.313], [3.434, 6.114, 15.121], [10.593, 2.622, 19.012], [6.44, 4.321, 13.817], [5.611, 3.631, 15.623], [6.981, 1.801, 16.007], [3.879, 9.459, 16.433], [7.058, 2.441, 19.096], [5.235, 1.276, 17.223], [9.911, 7.166, 14.133], [3.641, 2.686, 16.568], [2.436, 3.168, 14.625], [7.195, 7.293, 16.56], [5.651, 10.221, 20.288], [10.46, 3.86, 16.482]]}, "run_times": ["melt and quench of 2 cells with the learned potential PET-MAD, 64 runs (160 atoms): 2,176 to 5,678 s each on 4 vCPUs (AMD EPYC, Intel Xeon).", "r²SCAN relaxation in VASP, 126 runs (160 atoms): 1,190 to 7,216 s each on 16 vCPUs (AMD EPYC, Intel Xeon).", "HSE06 single point in VASP, 4 runs (160 atoms): 1,273 to 1,780 s each on 16 vCPUs (AMD EPYC, Intel Xeon)."]}